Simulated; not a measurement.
{"formula": "InAl3N4", "space_group": "Cm", "property": "self-trapping of a carrier as a small polaron", "of": {"carrier": "electron"}, "method": {"name": "r²SCAN supercell at one k-point, searched from several distortions in PBEsol, with the carrier's self-interaction avoided by taking its energy from an orbital of the distorted, neutral cell and its forces from a run with a twentieth of it", "program": "VASP 6.6.1, with our DFT code for the permittivities", "known_error": "In 34 cases in oxides and halides, of which only three were free holes, it agreed with measurement on whether a carrier traps itself."}, "notes": ["A starting distortion around a single atom was calculated for In, and for no other element.", "Only a few of the crystal's bonds and sites were distorted, so a trap elsewhere isn't ruled out.", "The remaining notes are on the crystal's structure and ground state.", "The gap in r²SCAN is typically 20 to 30% too narrow, by our tests."], "values": {"trapping_energy_eV": 0.0}, "structure": {"cell": {"a": 11.774, "b": 3.202, "c": 5.575, "beta": 117.84}, "sites": [["In", "2a", 0, 0, 0], ["Al", "2a", 0.2443, 0, 0.5813], ["Al", "2a", 0.4968, 0, 0.5036], ["Al", "2a", 0.7546, 0, 0.0932], ["N", "2a", 0.2037, 0, 0.2049], ["N", "2a", 0.4232, 0, 0.734], ["N", "2a", 0.6861, 0, 0.6944], ["N", "2a", 0.9375, 0, 0.2983]], "relaxed_in": "r²SCAN", "starting_structure": "an ordered model of a disordered alloy, made by putting other elements into a structure from the Materials Project or the Crystallography Open Database and relaxing it with the learned potential PET-OMat"}, "ground_state": {"method": "r²SCAN", "program": "our DFT code", "energy_above_hull_meV_per_atom": 85, "magnetic_order": "none"}, "repeats": [{"of": "the study of self-trapping", "report": ["Self-trapping wasn't repeated, since no localised state was found."]}], "notes_on_the_results": {"notes": ["The supercell has 72 atoms, and its images lie 9.6 Å apart. In that cell, at one mean-value k-point, away from Γ, VASP relaxed two starting distortions with PBEsol, in which none bound the electron, and then the likeliest of them with r²SCAN. In r²SCAN, at that k-point, the undistorted cell's lowest empty orbital is 71% on N, 18% on In and 11% on Al, counting only what lies within spheres about the atoms, which would miss much of it if it is s-like.", "No self-trapped electron was found. From the likeliest starting structure it spread too far to count as localised in both functionals, even when the forces that it exerts on the atoms were artificially increased. So the trapping energy is given as 0. A large polaron, wider than the cell, isn't ruled out."]}, "run_times": {"this_property": ["Our DFT code, r²SCAN single point (8 atoms, 96 k-points): 5 s on 4 vCPUs (AMD EPYC).", "Our DFT code, r²SCAN DFPT Γ-point phonons, permittivity and Born charges with their ground state (8 atoms, 160 k-points, further k-points of its own for the field's response): 17 s on 16 vCPUs (AMD EPYC).", "pydefect, finite-size charge corrections: 2 s on 4 vCPUs (Intel Xeon)."]}}